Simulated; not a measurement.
{"formula": "YP", "space_group": "Fm-3m", "property": "phonon spectrum", "method": {"name": "harmonic phonons by finite displacements in r²SCAN", "program": "The DFT code for the forces and phonopy 4.13 for the interpolation, with our own scripts for the force constants and sums", "known_error": "In our tests on crystals that r²SCAN makes metals without moments, the entropy at 298 K was typically 2% from the measured one and at worst 13% too low (13 crystals), the highest optical frequency at Γ, without any longitudinal shift, typically 4% and at worst 14% (14), and the zone's boundary wasn't tested."}, "notes": ["The force constants are from frozen waves at 8 distinct wavevectors, on a superlattice that is at least 16 Å across.", "The electrons are smeared by 0.15 eV, which weakens any anomaly that comes from the Fermi surface.", "The sums over the modes are given whether or not the crystal survives to each temperature, and leave out anharmonicity, thermal expansion and the electrons' part.", "The k-points can move a metal's low modes far: in our tests a denser mesh raised one by half in one metal, and made a large imaginary one real in another.", "An instability that the Fermi surface causes between the calculated wavevectors could be missed, as could a weak one to a uniform strain.", "The Debye temperature is that of a Debye spectrum with the same mean frequency, and can lie far from the usual one, which rests on the sound waves.", "The dispersion's lines are in the reciprocal axes of the conventional cell, and run from Γ up to the wave that doubles the primitive cell. A point with * is interpolated, which is least sure for the lowest branches, and can make a real mode imaginary."], "structure": {"cell": {"a": 5.683}, "sites": [["Y", "4a", 0, 0, 0], ["P", "4b", 0.5, 0.5, 0.5]], "relaxed_in": "r²SCAN", "starting_structure": "a measured one from the Crystallography Open Database"}, "values": {"has_imaginary_modes": false, "highest_frequency_cm-1": 335, "optical_frequencies_at_gamma_cm-1": [237, 237, 237], "frequencies_at_zone_boundary_cm-1": {"X": [118, 118, 154, 236, 236, 286], "L": [134, 134, 223, 252, 252, 317]}, "dispersion_cm-1": {"(ζ, 0, 0)": {"ζ = 0": [0, 0, 0, 237, 237, 237], "ζ = 1/4*": [53, 53, 95, 244, 244, 276], "ζ = 1/2": [85, 85, 157, 247, 247, 303], "ζ = 3/4*": [109, 109, 168, 240, 240, 291], "ζ = 1": [118, 118, 154, 236, 236, 286]}, "(ζ, ζ, 0)": {"ζ = 0": [0, 0, 0, 237, 237, 237], "ζ = 1/4*": [74, 83, 123, 245, 252, 303], "ζ = 1/2": [117, 132, 192, 255, 267, 307], "ζ = 3/4*": [134, 144, 164, 251, 279, 286], "ζ = 1": [118, 118, 154, 236, 236, 286]}, "(ζ, ζ, ζ)": {"ζ = 0": [0, 0, 0, 237, 237, 237], "ζ = 1/8*": [53, 53, 80, 241, 241, 275], "ζ = 1/4": [94, 94, 145, 248, 248, 326], "ζ = 3/8*": [123, 123, 196, 252, 252, 332], "ζ = 1/2": [134, 134, 223, 252, 252, 317]}}, "density_of_states": {"bin_width_cm-1": 20, "percent_of_modes": [0, 0, 1, 1, 3, 7, 18, 6, 6, 5, 1, 0, 23, 10, 7, 8, 2]}, "mean_frequency_cm-1": 205, "mean_frequency_by_element_cm-1": {"Y": 150, "P": 260}, "debye_temperature_of_the_mean_frequency_K": 393, "widest_gap_cm-1": 13, "branch_groups": [{"branches": 3, "range_cm-1": [0, 223], "kinetic_energy_percent": {"Y": 92}}, {"branches": 3, "range_cm-1": [236, 335], "kinetic_energy_percent": {"P": 92}}], "zero_point_energy_meV_per_atom": 38.1, "vibrational_free_energy_meV_per_atom": {"50 K": 38, "100 K": 36, "200 K": 21, "298 K": -3, "600 K": -120, "1000 K": -334}, "vibrational_entropy_J_per_K_mol_atoms": {"50 K": 1.6, "100 K": 7.5, "200 K": 19.5, "298 K": 28.2, "600 K": 44.8, "1000 K": 57.4}, "isochoric_heat_capacity_J_per_K_mol_atoms": {"50 K": 4.5, "100 K": 13.0, "200 K": 20.6, "298 K": 22.8, "600 K": 24.4, "1000 K": 24.7}, "isochoric_specific_heat_at_298_K_J_per_g_K": 0.381, "mean_on_site_force_constant_N_per_m": {"Y": 130, "P": 128}, "rms_displacement_along_one_axis_at_298_K_Å": {"Y": 0.071, "P": 0.072}, "rms_displacement_along_one_axis_at_0_K_Å": {"Y": 0.037, "P": 0.048}}, "ground_state": {"method": "r²SCAN", "program": "dft", "energy_above_hull_meV_per_atom": 0, "magnetic_order": "none"}, "notes_on_the_results": {"notes": ["The zone's boundary is listed only where a wave doubles the cell. The softest mode there has 87% of its kinetic energy on Y and 13% on P, and moves the atoms mostly across the wavevector. Y moves furthest."]}, "run_times": {"this_property": ["r²SCAN single point (2 atoms, 6,912 k-points): 9 s on 4 vCPUs (AMD EPYC).", "r²SCAN single point, 11 runs: from 16 s (2 atoms, 6,912 k-points) to 55 s (8 atoms, 1,728 k-points) on 16 vCPUs (AMD EPYC), summing to 6.8 min.", "phonopy, phonon spectrum and thermal properties from given force constants (2 atoms): 2 s on 4 vCPUs (AMD EPYC).", "phonopy, phonon density of states from given force constants (2 atoms): 2 s on 4 vCPUs (AMD EPYC).", "phonopy, phonon dispersion from given force constants (2 atoms): 2 s on 4 vCPUs (AMD EPYC).", "Together these used 1.8 vCPU-hours."]}}